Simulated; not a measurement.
{"formula": "AgCuIn2Te4", "space_group": "I-42m", "property": "Bader charges", "method": {"name": "r²SCAN+rVV10, with Bader's analysis of the density", "program": "our DFT code", "known_error": "In our tests on over 100 crystals, our DFT code's and VASP's mean charges of an element differed by 0.01 e in the median, and by about 0.3 e at most, in perchlorates, where our DFT code's match a calculation with all the electrons."}, "notes": ["A Bader charge is not an oxidation state: in a salt it's usually smaller, and in an alloy it also counts how the atoms share the space.", "Our own script averages the atoms' charges, and gives any maximum of the density on a bond between two like atoms of a non-metal or metalloid to those atoms.", "The values leave out spin–orbit coupling.", "The remaining notes are on the crystal's structure and ground state.", "The ground state's two gaps alone don't show whether spin–orbit coupling has inverted the bands.", "r²SCAN+rVV10 puts Cu's and Ag's filled d levels too high, so such a compound's gap is typically 0.6 to 1.1 eV too narrow, and can close.", "With spin–orbit coupling a gap in r²SCAN+rVV10 is usually too narrow, unless the bands are inverted, so it needn't be nearer the real one than the gap without."], "structure": {"cell": {"a": 6.332, "c": 12.583}, "sites": [["Ag", "2a", 0, 0, 0], ["Cu", "2b", 0, 0, 0.5], ["In", "4d", 0, 0.5, 0.25], ["Te", "8i", 0.2365, 0.2365, 0.3855]], "relaxed_in": "r²SCAN+rVV10", "starting_structure": "a calculated one from the Alexandria database"}, "values": {"mean_charges_e": {"Ag": 0.12, "Cu": 0.22, "In": 0.82, "Te": -0.49}, "mean_basin_volumes_Å3": {"Ag": 25.2, "Cu": 17.1, "In": 24.8, "Te": 40.1}}, "ground_state": {"method": "r²SCAN+rVV10", "program": "our DFT code", "energy_above_hull_meV_per_atom": 4, "magnetic_order": "none"}, "run_times": {"this_property": ["Our DFT code, r²SCAN+rVV10 single point with Bader charges (8 atoms, 147 k-points): 33 s on 4 vCPUs (AMD EPYC)."]}}